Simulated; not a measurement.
{"formula": "Ba3Zn2As4", "space_group": "C2/m", "property": "vacancy", "of": {"defect": "Zn vacancy", "charge": 0}, "method": {"name": "r²SCAN+rVV10 supercell, relaxed in a fixed cell", "program": "dft", "known_error": "In 25 pure metals the vacancy's energy was 0.3 eV from the measured one on average and up to 1.1 eV off; no alloy or metallic compound was checked, and of magnetic compounds only two oxides, whose O vacancies were 0.3 and 0.9 eV too high."}, "notes": ["It is in a supercell of 72 atoms that repeats every 11.5 Å.", "In the compound the chemical potential of Zn is at most its element's, and wherever it is lower, the vacancy costs less by as much."], "caution": "Some of these results are doubtful; see the notes after them.", "values": {"formation_energy_with_its_atom_put_in_its_element_eV": 1.65, "the_same_with_no_atom_moved_eV": 2.12, "element_as": "hcp Zn (space group P6_3/mmc)", "change_of_net_moment_muB": 0.0}, "structure": {"cell": {"a": 16.849, "b": 4.467, "c": 7.201, "beta": 113.36}, "sites": [["Ba", "2a", 0, 0, 0], ["Ba", "4i", 0.1444, 0, 0.5835], ["Zn", "4i", 0.3297, 0, 0.0395], ["As", "4i", 0.2062, 0, 0.1625], ["As", "4i", 0.4887, 0, 0.3198]], "relaxed_in": "r²SCAN+rVV10", "starting_structure": "a measured one from the Crystallography Open Database"}, "ground_state": {"method": "r²SCAN+rVV10", "program": "dft", "energy_above_hull_meV_per_atom": 3, "magnetic_order": "none"}, "notes_on_the_results": {"notes": ["The energy with no atom moved is rough, since it adds the gain by relaxing as found on the relaxation's coarser k-points.", "Relaxing moves the nearest atoms: 4 As by 0.16 Å outwards on average.", "The final run's finer k-points lowered the vacancy's energy by 0.09 eV, which is included. A learned potential (PET-OMat) gave DFT its first guess, and found no other low minimum by pushing the atoms around this vacancy.", "The remaining notes are on the crystal's structure and ground state.", "The ground state's bands, in r²SCAN+rVV10, touch or overlap only slightly, and that functional can close a real gap."]}, "run_times": {"this_property": ["The learned potential PET-OMat, relaxations of a supercell with a vacancy (71 atoms, 1 defect position): 34 s on 16 vCPUs (AMD EPYC).", "r²SCAN+rVV10 relaxation in a fixed cell, 2 runs (8 k-points, 5 steps): 45 s (71 atoms) and 50 s (72 atoms) on 16 vCPUs (AMD EPYC).", "r²SCAN+rVV10 single point, 5 runs: from 10 s (9 atoms, 240 k-points) to 1.7 min (71 atoms, 30 k-points) on 16 vCPUs (AMD EPYC), summing to 4.7 min.", "r²SCAN+rVV10 single point (9 atoms, 64 k-points): 10 s on 4 vCPUs (AMD EPYC).", "Together these used 1.8 vCPU-hours.", "Its runs, timed or not, include those on the perfect crystal, but not any shared ones behind its element's energy."]}}